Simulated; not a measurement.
{"formula": "Rb2TiF6", "space_group": "Fm-3m", "property": "Seebeck coefficient against doping and temperature", "of": {"carriers": "electrons"}, "method": {"name": "Boltzmann equation at a constant relaxation time, on r²SCAN's bands with spin–orbit coupling", "program": "The DFT code and BoltzTraP2 26.3.1", "known_error": "In our only tests with gaps over 1 eV in r²SCAN, on three oxides and TiCoSb, whose gaps reach 2.2 eV, it fell short of all 14 measured coefficients, typically by a third."}, "notes": ["BoltzTraP2 interpolated the bands from 16 k-points that symmetry leaves distinct, and misses further points near the edges by about 1 meV.", "Each mass is that of one parabolic band with as many electrons and the same conductivity or Seebeck coefficient.", "While one sign of carrier conducts, the coefficient depends on how the relaxation time changes with energy, and not on its length. The second set of values has scattering in proportion to the density of states, which in doped crystals missed measurements by more, nearly always falling short, and sometimes had the wrong sign.", "Doping only moves the Fermi level in the static crystal's bands, which is crude at 10²¹ per cm³. Phonon drag and polarons are left out, and whether the crystal can be so doped or so heated isn't calculated.", "The remaining notes are on the crystal's structure and ground state.", "The gap of a halide in r²SCAN is typically 25 to 35% too narrow, by our tests."], "caution": "Some of these results are doubtful; see the notes after them.", "structure": {"cell": {"a": 8.574}, "sites": [["Rb", "8c", 0.25, 0.25, 0.25], ["Ti", "4a", 0, 0, 0], ["F", "24e", 0.2182, 0, 0]], "relaxed_in": "r²SCAN", "starting_structure": "a calculated one from the Materials Cloud three-dimensional crystals database, as copied in the data set Massive Atomic Diversity"}, "values": {"net_doping_per_cm3": [1e+18, 1e+19, 1e+20, 1e+21], "seebeck_coefficient_microvolt_per_K": {"300 K": [-863, -665, -466, -267], "600 K": [-893, -695, -496, -296], "900 K": [-901, -703, -504, -304]}, "seebeck_coefficient_with_scattering_by_density_of_states_microvolt_per_K": {"300 K": [-836, -637, -439, -241], "600 K": [-884, -686, -488, -288], "900 K": [-898, -700, -501, -302]}, "conductivity_over_relaxation_time_1e18_per_ohm_m_s": {"300 K": [0.00066, 0.0066, 0.066, 0.62], "600 K": [0.00032, 0.0032, 0.032, 0.31], "900 K": [0.00022, 0.0022, 0.021, 0.21]}, "fermi_level_above_the_conduction_band_bottom_eV": {"300 K": [-0.22, -0.16, -0.1, -0.04], "600 K": [-0.49, -0.37, -0.25, -0.13], "900 K": [-0.76, -0.58, -0.4, -0.22]}, "conductivity_mass_in_electron_masses": {"300 K": [43, 43, 43, 45], "600 K": [87, 87, 87, 90], "900 K": [130, 130, 130, 140]}, "seebeck_mass_in_electron_masses": {"300 K": [18, 18, 17, 17], "600 K": [11, 11, 11, 11], "900 K": [7.8, 7.8, 7.8, 7.6]}, "highest_power_factor_over_relaxation_time_1e10_W_per_m_K2_s": {"300 K": 4.4, "600 K": 2.8, "900 K": 1.9}, "doping_at_that_power_factor_per_cm3": {"300 K": 1e+21, "600 K": 1e+21, "900 K": 1e+21}, "seebeck_coefficient_at_that_power_factor_microvolt_per_K": {"300 K": -267, "600 K": -296, "900 K": -304}, "gap_of_these_bands_eV": 5.64}, "ground_state": {"method": "r²SCAN", "program": "dft", "energy_above_hull_meV_per_atom": 19, "magnetic_order": "none"}, "notes_on_the_results": {"notes": ["The electrons are so heavy that they may hop rather than move in bands, which the calculation assumes.", "The bands have a gap of 5.64 eV, against a gap of 5.65 eV without spin–orbit coupling.", "Within 0.3 eV of their bottom, the conduction bands have minima at X (3 valleys), at Γ (one valley, 0.02 eV higher) and at Γ (one valley, 0.05 eV higher). Valleys with a barrier of under 15 meV between them count as one.", "The highest power factor is sought among the dopings of 10¹⁷ to 10²¹ per cm³ that give the coefficient the carriers' own sign, and leave the Fermi level within 0.5 eV of the gap. At 300, 600 and 900 K it is still rising at one of those limits.", "The remaining notes are on the crystal's structure and ground state.", "The crystal lies 19 meV per atom above another structure of this formula, one built by analogy with a form of Rb₂HfF₆, in space group P-3m1."]}, "run_times": {"this_property": ["r²SCAN+SOC single point with band energies (9 atoms, 4×4×4 k-mesh, bands at 16 k-points): 11 s on 4 vCPUs (AMD EPYC).", "r²SCAN+SOC single point with band energies (9 atoms, 4×4×4 k-mesh, bands at 24 k-points): 8 s on 16 vCPUs (Intel Xeon).", "BoltzTraP2, band interpolation and Boltzmann transport (9 atoms, 12 bands, 16 irreducible k-points): 7 s on 4 vCPUs (AMD EPYC).", "BoltzTraP2, band interpolation and search for valleys (9 atoms, 12 bands, 16 irreducible k-points): 4 s on 4 vCPUs (AMD EPYC).", "Together these used 3.6 vCPU-minutes."]}}